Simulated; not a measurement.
{"fragment": "CH3NCH2", "formula": "C2H5N", "face": "Mo(111)", "about": "Part of a network of reactions for the thermal atomic layer deposition of Mo on itself. The slab was cut from the crystal at rev-vdW-DF2's lattice (a = 3.149 Å), and is 9.7 Å thick, with its lowest 50% of atoms held. In rev-vdW-DF2 its surface energy is 8% above that of the lowest face that was tried, (110). In rev-vdW-DF2's tests of this slab with Cl, CO and an adatom, a finer k-mesh than the energies' moved an energy of adsorption by up to 0.03 eV (1.5%), a wider cell (where the site was the same) by 0.010 eV (0.6%), and more held layers by 0.06 eV (3.7%), where the percentages are of those energies' mean size.", "method": "Plane-wave PAW DFT. rev-vdW-DF2 made the structures and vibrations, from starts that learned potentials proposed, and r²SCAN+rVV10, optB88-vdW and RPBE are single points on those structures. optB88-vdW is close kin to rev-vdW-DF2, so their agreement shows little, and RPBE has no dispersion, so it binds large fragments too weakly. A star marks what is adsorbed. Each fragment is alone in its cell on a clean face, where a film that grows is crowded and rough. Energies are electronic, with no zero-point energy unless they say so. The slab is Mo84, with its lowest 42 atoms held, in a cell of 1.20 nm² by 27.5 Å, with a dipole correction. Its k-mesh is 2×2 shifted for structures and 3×3 shifted for energies, which are extrapolated from a Gaussian smearing of 0.2 eV. Each energy had a search for lower electronic states. rev-vdW-DF2's also tested for a magnet, and the other methods have spin only where it found one. Free molecules and solids were relaxed in rev-vdW-DF2 too, in cells and meshes of their own, and each method has one cutoff for them and the slab. Atoms count as bonded within 1.22 times the sum of their covalent radii plus 0.1 Å, and hollows of different stacking aren't told apart. Wavenumbers are with the slab held still, so by the reduced mass the stretch of a bond to one of its atoms is too low, by up to about half where that atom is much the lighter.", "search": "The learned potential PET-MAD relaxed 112 starts, which were made by docking it at random sites. It then tried 64 changes to the lowest. Another learned potential relaxed 144 more starts. DFT relaxed 2 of the proposed structures.", "known_errors": ["Against 9 binding energies of H, O and small molecules on Ru, Rh and Ir, derived from measurements, the mean absolute error was 0.33 eV (29% of the mean size) in rev-vdW-DF2, 0.49 (43%) in r²SCAN+rVV10, 0.33 (29%) in optB88-vdW and 0.29 (25%) in RPBE. In rev-vdW-DF2, all of them were too strong. RPBE's error is mostly that of NH₃ and two alkanes, which it binds too weakly or not at all. In rev-vdW-DF2, 7 differences between them of over 0.2 eV (0.61 on average) were 25% off, and 100% had the right sign. So rev-vdW-DF2 missed our pass mark (0.2 eV and 25%, with differences under 50% off and 85% right in sign). Trends between faces are barely tested. No measured case had a halogen, a precursor or a large ligand, or was on Mo or a compound.", "A random 75 early fragments were searched again, about three times as hard and from another seed. In rev-vdW-DF2 that found a state over 0.1 eV lower (3% of a mean formation energy) in 6 of them, by at most 0.8 eV. The larger ones among them had had about 50 to 65 starts on PET-MAD, where later ones have 112."], "adsorption_energy_eV": {"reaction": "CH3NCH2(g) → CH3NCH2*", "rev-vdW-DF2": -2.32, "r²SCAN+rVV10": -2.57, "optB88-vdW": -2.28, "RPBE": -1.31, "range": "1.26 eV, 59% of their mean size (0.29 eV without RPBE)", "signs": "agree"}, "formation_energy_eV": {"reaction": "2 CH4(g) + NH3(g) → CH3NCH2* + 3 H2(g)", "rev-vdW-DF2": 0.79, "r²SCAN+rVV10": 0.92, "optB88-vdW": 0.76, "RPBE": 2.01, "range": "1.25 eV, 112% of their mean size (0.16 eV without RPBE)", "signs": "agree"}, "desorption": {"about": "Whole, by detailed balance with an ideal gas, assuming that every collision sticks with no barrier, on 15 sites a nm². It may react sooner. The adsorbate's atoms vibrate harmonically on a rigid slab, with imaginary modes and those under 50 cm⁻¹ raised to that, which understates the entropy of what is loosely bound.", "°C": [200, 300, 400], "rev-vdW-DF2_zero_point_change_on_adsorbing_eV": 0.0, "free_energy_of_adsorption_at_10_Pa_eV": {"rev-vdW-DF2": [-1.02, -0.76, -0.49], "r²SCAN+rVV10": [-1.27, -1.01, -0.74], "optB88-vdW": [-0.99, -0.72, -0.46], "RPBE": [-0.01, 0.26, 0.52]}, "log10_rate_constant_per_s": {"rev-vdW-DF2": [-6.8, -2.6, 0.3], "r²SCAN+rVV10": [-9.5, -4.8, -1.5], "optB88-vdW": [-6.5, -2.3, 0.6], "RPBE": [4.0, 6.3, 7.9], "range": [13.5, 11.1, 9.4], "range_without_RPBE": [3.0, 2.5, 2.1]}}, "in_rev-vdW-DF2": {"bonded": "C to 2 Mo; N to 2 Mo", "bonds_to_the_slab_Å": {"C1–Mo(s)": [2.32, 2.37], "N4–Mo(s)": [2.15, 2.16]}, "own_bonds_Å": {"C1–H2": 1.11, "C1–H3": 1.1, "C1–N4": 1.45, "N4–C5": 1.46, "C5–H6": 1.1, "C5–H7": 1.1, "C5–H8": 1.12}, "bader_charge_e": -0.84, "bader_charges_e": {"C1": -0.05, "H2": 0.01, "H3": 0.01, "N4": -1.11, "C5": 0.31, "H6": 0.02, "H7": 0.02, "H8": -0.04}, "work_function_eV": {"clean": 4.27, "with_it": 3.94}, "d_band_centre_of_the_bonded_atoms_when_clean_eV": -0.13, "largest_move_of_a_slab_atom_Å": 0.13, "wavenumbers_cm-1": "89 136 175 213 250 320 363 495 576 849 990 1049 1075 1139 1176 1371 1388 1400 1425 2753 2806 2922 2930 2996", "poses_and_their_eV_above_it_on_the_structures_mesh": [["C to 2 Mo; N to 2 Mo", 0.0], ["C to 1 Mo; N to 2 Mo", 0.45]], "structure_Å": "C1 0.00 0.00 1.59; H2 1.07 -0.15 1.87; H3 -0.52 0.65 2.32; N4 -0.71 -1.25 1.38; C5 -1.79 -1.49 2.34; H6 -2.38 -2.36 2.02; H7 -1.39 -1.65 3.35; H8 -2.48 -0.61 2.40; Mo(s) -0.86 -0.38 -0.58; Mo(s) 0.82 1.53 0.04; Mo(s) -0.01 -2.84 0.09"}, "run_times": ["a search for a fragment's poses with the learned potential PET-MAD (92 atoms): 695 s on 16 vCPUs (Intel Xeon).", "relaxations with a learned potential, and not DFT (92 atoms): 28 s on one shared H100.", "rev-vdW-DF2 relaxation of a slab, 3 runs (84 to 92 atoms): 71 to 363 s each on 16 vCPUs (AMD EPYC, Intel Xeon).", "rev-vdW-DF2 single point on a slab, with a search for lower electronic states, 3 runs (84 to 92 atoms): 73 to 882 s each on 16 vCPUs (AMD EPYC, Intel Xeon).", "r²SCAN+rVV10 single point on a slab, with a search for lower electronic states, 2 runs (84 to 92 atoms): 220 to 326 s each on 16 vCPUs (AMD EPYC).", "optB88-vdW single point on a slab, with a search for lower electronic states, 2 runs (84 to 92 atoms): 70 to 82 s each on 16 vCPUs (AMD EPYC).", "RPBE single point on a slab, with a search for lower electronic states, 2 runs (84 to 92 atoms): 80 to 124 s each on 16 vCPUs (AMD EPYC, Intel Xeon).", "rev-vdW-DF2 force constants of an adsorbate by finite differences in the DFT code, 2 runs (92 atoms): 949 to 1,571 s each on 16 vCPUs (AMD EPYC, Intel Xeon)."]}